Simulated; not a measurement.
{"formula": "Rb3VO(CO3)(O2)2", "space_group": "Cm", "property": "Seebeck coefficient against doping and temperature", "of": {"carriers": "holes"}, "method": {"name": "Boltzmann equation at a constant relaxation time, on r²SCAN's bands with spin–orbit coupling", "program": "The DFT code and BoltzTraP2 26.3.1", "known_error": "In our only tests with gaps over 1 eV in r²SCAN, on three oxides and TiCoSb, whose gaps reach 2.2 eV, it fell short of all 14 measured coefficients, typically by a third."}, "notes": ["BoltzTraP2 interpolated the bands from 55 k-points that symmetry leaves distinct, and misses further points near the edges by about 1 meV.", "Each mass is that of one parabolic band with as many holes and the same conductivity or Seebeck coefficient.", "The values without an axis are for grains of all orientations side by side. In so low a symmetry the axes are the conductivity's principal ones, which are found anew at each doping and temperature.", "While one sign of carrier conducts, the coefficient depends on how the relaxation time changes with energy, and not on its length. The second set of values has scattering in proportion to the density of states, which in doped crystals missed measurements by more, nearly always falling short, and sometimes had the wrong sign.", "The highest power factor is sought among the dopings of 10¹⁷ to 10²¹ per cm³ that give the coefficient the carriers' own sign, and leave the Fermi level within 0.5 eV of the gap.", "Doping only moves the Fermi level in the static crystal's bands, which is crude at 10²¹ per cm³. Phonon drag and polarons are left out, and whether the crystal can be so doped or so heated isn't calculated.", "The remaining notes are on the crystal's structure and ground state.", "In a chromate or an alkali metal's vanadate, the gap in r²SCAN can be too wide, as four were by 15 to 23% in our tests."], "caution": "Some of these results are doubtful; see the notes after them.", "structure": {"cell": {"a": 9.122, "b": 9.632, "c": 5.845, "beta": 122.93}, "sites": [["Rb", "2a", 0, 0, 0], ["Rb", "4b", 0.0328, 0.282, 0.5473], ["V", "2a", 0.4025, 0, 0.9114], ["C", "2a", 0.7346, 0, 0.252], ["O", "2a", 0.2982, 0, 0.581], ["O", "2a", 0.6387, 0, 0.3513], ["O", "2a", 0.6465, 0, 0.9827], ["O", "2a", 0.8986, 0, 0.3937], ["O", "4b", 0.2925, 0.1334, -0.0013], ["O", "4b", 0.4251, 0.199, 0.9722]], "relaxed_in": "r²SCAN", "starting_structure": "a calculated one from the Open Quantum Materials Database"}, "values": {"net_doping_per_cm3": [1e+18, 1e+19, 1e+20, 1e+21], "seebeck_coefficient_microvolt_per_K": {"300 K": [780, 581, 382, 177], "600 K": [789, 591, 391, 185], "900 K": [800, 601, 402, 198]}, "seebeck_coefficient_with_scattering_by_density_of_states_microvolt_per_K": {"300 K": [765, 567, 368, 169], "600 K": [790, 591, 392, 188], "900 K": [807, 608, 410, 207]}, "seebeck_coefficient_by_axis_microvolt_per_K": {"best conducting": {"300 K": [774, 576, 377, 172], "600 K": [786, 588, 389, 182], "900 K": [799, 601, 402, 198]}, "second": {"300 K": [791, 592, 393, 188], "600 K": [795, 596, 397, 191], "900 K": [801, 602, 403, 198]}, "third": {"300 K": [780, 582, 383, 178], "600 K": [789, 590, 391, 185], "900 K": [801, 602, 403, 199]}}, "conductivity_over_relaxation_time_1e18_per_ohm_m_s": {"300 K": [0.00085, 0.0084, 0.084, 0.75], "600 K": [0.00046, 0.0046, 0.046, 0.42], "900 K": [0.00032, 0.0032, 0.032, 0.29]}, "conductivity_over_relaxation_time_by_axis_1e18_per_ohm_m_s": {"best conducting": {"300 K": [0.0015, 0.015, 0.15, 1.3], "600 K": [0.0008, 0.008, 0.08, 0.72], "900 K": [0.00055, 0.0055, 0.055, 0.5]}, "second": {"300 K": [0.0007, 0.007, 0.07, 0.65], "600 K": [0.00041, 0.0041, 0.041, 0.38], "900 K": [0.00029, 0.0029, 0.029, 0.26]}, "third": {"300 K": [0.00032, 0.0032, 0.032, 0.29], "600 K": [0.00018, 0.0018, 0.018, 0.16], "900 K": [0.00012, 0.0012, 0.012, 0.11]}}, "fermi_level_below_the_valence_band_top_eV": {"300 K": [-0.2, -0.14, -0.08, -0.01], "600 K": [-0.43, -0.31, -0.19, -0.07], "900 K": [-0.67, -0.49, -0.31, -0.12]}, "conductivity_mass_in_electron_masses": {"300 K": [33, 33, 34, 37], "600 K": [61, 61, 61, 68], "900 K": [87, 88, 88, 97]}, "seebeck_mass_in_electron_masses": {"300 K": [9.2, 9.2, 9.1, 7.9], "600 K": [4.9, 4.9, 4.9, 4.2], "900 K": [3.6, 3.6, 3.5, 3.1]}, "highest_power_factor_over_relaxation_time_1e10_W_per_m_K2_s": {"300 K": 2.4, "600 K": 1.5, "900 K": 1.1}, "doping_at_that_power_factor_per_cm3": {"300 K": 8e+20, "600 K": 8e+20, "900 K": 9e+20}, "seebeck_coefficient_at_that_power_factor_microvolt_per_K": {"300 K": 199, "600 K": 207, "900 K": 205}, "gap_of_these_bands_eV": 2.67}, "ground_state": {"method": "r²SCAN", "program": "dft", "energy_above_hull_meV_per_atom": 51, "magnetic_order": "none"}, "notes_on_the_results": {"notes": ["The holes are so heavy that they may hop rather than move in bands, which the calculation assumes.", "The bands have a gap of 2.67 eV, against a gap of 2.67 eV without spin–orbit coupling.", "Within 0.3 eV of their top, the valence bands have maxima at the zone-boundary point k = (0, 1, 0) (one valley). Here k is in the reciprocal axes of the conventional cell. Valleys with a barrier of under 15 meV between them count as one."]}, "run_times": {"this_property": ["r²SCAN+SOC single point with band energies, 2 runs (13 atoms, 45 k-points): 20 s (bands at 40 k-points) and 21 s (bands at 55 k-points) on 16 vCPUs (AMD EPYC).", "BoltzTraP2, band interpolation and Boltzmann transport (13 atoms, 10 bands, 55 irreducible k-points): 4 s on 4 vCPUs (Intel Xeon).", "BoltzTraP2, band interpolation and search for valleys (13 atoms, 10 bands, 55 irreducible k-points): 2 s on 4 vCPUs (Intel Xeon).", "Together these used 11 vCPU-minutes."]}}